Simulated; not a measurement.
{"formula": "Rh2PdZn3", "space_group": "Cmmm", "property": "Bader charges", "method": {"name": "r²SCAN, with Bader's analysis of the density", "program": "our DFT code", "known_error": "In our tests on over 100 crystals, our DFT code's and VASP's mean charges of an element differed by 0.01 e in the median, and by about 0.3 e at most, in perchlorates, where our DFT code's match a calculation with all the electrons."}, "notes": ["A Bader charge is not an oxidation state: in a salt it's usually smaller, and in an alloy it also counts how the atoms share the space.", "Our own script averages the atoms' charges, and gives any maximum of the density on a bond between two like atoms of a non-metal or metalloid to those atoms.", "Electrons between the atoms, as in an electride, count as an atom's unless the density has a maximum there."], "values": {"mean_charges_e": {"Rh": -0.5, "Pd": -0.42, "Zn": 0.47}, "mean_basin_volumes_Å3": {"Rh": 16.4, "Pd": 16.1, "Zn": 10.6}}, "structure": {"cell": {"a": 4.22, "b": 12.66, "c": 3.024}, "sites": [["Rh", "4i", 0, 0.3349, 0], ["Pd", "2a", 0, 0, 0], ["Zn", "2c", 0.5, 0, 0.5], ["Zn", "4j", 0, 0.1694, 0.5]], "relaxed_in": "r²SCAN", "starting_structure": "a calculated one from the Alexandria database"}, "ground_state": {"method": "r²SCAN", "program": "our DFT code", "energy_above_hull_meV_per_atom": 1, "magnetic_order": "none"}, "run_times": {"this_property": ["Our DFT code, r²SCAN single point with Bader charges (6 atoms, 1,080 k-points): 24 s on 4 vCPUs (AMD EPYC)."]}}